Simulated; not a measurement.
{"formula": "AgGeSiP3", "space_group": "Cm", "property": "band gap", "method": {"name": "HSE06, without phonons or spin–orbit coupling, but for the values that name the coupling", "program": "dft", "known_error": "In our tests on 80 compounds of Cu or Ag, HSE06 missed the measured gap by 0.35 eV on average, and was usually too narrow."}, "notes": ["HSE06's band edges were sought on its k-mesh, at points where the ground state's bands lie at or near their edges, and where its own levels pointed to a narrower gap. So a place that symmetry doesn't fix is usually taken from those bands, and is only rough.", "The change that spin–orbit coupling makes to the gap is from HSE06 made self-consistent with it.", "Coordinates of k are in the reciprocal axes of the conventional cell."], "caution": "The crystal's structure or ground state is in some doubt; see the notes after the results.", "structure": {"cell": {"a": 12.743, "b": 3.753, "c": 5.608, "beta": 115.89}, "sites": [["Ag", "2a", 0, 0, 0], ["Ge", "2a", 0.3336, 0, 0.3368], ["Si", "2a", 0.6635, 0, 0.665], ["P", "2a", 0.1735, 0, 0.9139], ["P", "2a", 0.5033, 0, 0.2928], ["P", "2a", 0.8218, 0, 0.5803]], "relaxed_in": "r²SCAN", "starting_structure": "a calculated one from the Open Quantum Materials Database"}, "values": {"band_gap_eV": 0.31, "gap_type": "indirect", "valence_top_at": "zone-boundary point k = (1, 0, 0)", "conduction_bottom_at": "near k = (1.24, 0, −0.32)", "least_direct_gap_eV": 0.4, "least_direct_gap_at": "zone-boundary point k = (1, 0, 0)", "band_gap_with_spin_orbit_eV": 0.31, "least_direct_gap_with_spin_orbit_eV": 0.4}, "ground_state": {"method": "r²SCAN", "program": "dft", "energy_above_hull_meV_per_atom": 22, "band_gap_eV": 0.0, "magnetic_order": "none"}, "notes_on_the_results": {"notes": ["The remaining notes are on the crystal's structure and ground state.", "The ground state's bands, in r²SCAN, touch or overlap only slightly, and that functional can close a real gap."]}, "run_times": {"this_property": ["HSE06 single point with band energies, 2 runs (6 atoms, 135 k-points): 16 s (bands at 5 k-points) and 23 s (bands at 6 k-points) on 16 vCPUs (AMD EPYC).", "r²SCAN+SOC single point with band energies (6 atoms, 243 k-points, with a search for the band edges over many further k-points): 17 s on 16 vCPUs (AMD EPYC).", "HSE06+SOC single point with band energies, 2 runs (6 atoms, 135 k-points): 2.5 min (bands at 2 k-points) and 2.7 min (bands at 5 k-points) on 16 vCPUs (AMD EPYC).", "Together these used 98 vCPU-minutes."]}}